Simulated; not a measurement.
{"material": "amorphous Ga₀.₆Ta₀.₄O₁.₉ on 4H-SiC", "family": "amorphous insulators on GaN and silicon carbide", "design": {"channel": "4H-SiC", "host": "Ga", "guest": "Ta", "share": 0.4, "nitrogen": 0}, "what": "one cell of amorphous Ga₀.₆Ta₀.₄O₁.₉", "formula": "Ga23Ta15O72", "method": "Quenched from the melt with the learned potential PET-MAD, which also gave the vibrations, and relaxed with its cell in r²SCAN (our DFT code). The gap with vibrations is from one snapshot, so its difference from the gap at rest is noisy. A gap is at Γ. It passes over one filled level for every 20 anions, and up to as many empty ones that are spread over fewer than ten atoms. The optical permittivity is from r²SCAN in VASP.", "check_against_measurements": {"summary": "Barriers for holes were compared with 18 photoemission values from three groups, mostly of simple oxides on GaN. A change of insulator within one group's values was 0.63 eV off, against 1.03 eV for predicting no change, but among the metal oxides alone it was hardly better than predicting no change. Barriers for electrons failed the same check (1.6 eV off, no better than no change), and oxynitrides, the interface's own dipole and the other properties are unchecked.", "properties": {"barrier for holes": {"bar": "missed, with an error in a change of 0.63 eV, where 0.5 was allowed and predicting no change gives 1.03", "least_change_taken_as_resolved": "0.65 eV"}}, "failed": {"barrier for electrons": "an error in a change of 1.63 eV, against a bar of 0.50 and 1.60 for predicting no change"}}, "known_limit": "Against 12 measured cases on GaN and SiC, ten of this method's conduction edges were within about 0.8 eV, as often high as low. MgO's was about 3 eV too low, and that of an oxide of Al and Ti 1.5 eV too high. So a change in the barrier for electrons between insulators was no better than predicting none.", "caveats": ["By our own rule, a cell is partly crystallised if its cations' strongest Bragg peak is over half a perfect crystal's. Glassy ones have 0.15 to 0.4 of it, and some lie between.", "The hybrid's gaps of these glasses can miss those of real films by about 2 eV either way. Silica's is 9.9 eV against a measured 8.9 (Afanas'ev and Stesmans, 2000), and MgO's barriers on GaN are 2.3 eV for holes and 0.1 for electrons, against a measured 1.2 and 2.8 (Supardan and colleagues, 2019)."], "quench_ps": 14.7, "partly_crystallised": false, "density_g_cm3": 5.839, "optical_permittivity_zz": 3.602, "gap_ev": {"r2scan": 3.891, "hse06": 5.007, "dielectric_dependent_pbe0": 6.03, "dielectric_dependent_pbe0_with_vibrations": 5.817}, "cations": {"Ga": {"anions_around": 4.522, "median_bond_angstrom": 1.877}, "Ta": {"anions_around": 5.467, "median_bond_angstrom": 1.94}}, "largest_force_left_ev_angstrom": 0.034, "structure_from_learned_potential": {"lattice_angstrom": [[11.587, 0.0, 0.0], [0.0, 11.587, 0.0], [0.0, 0.0, 11.587]], "sites_fractional": [["O", 0.0396, 0.8486, 0.0405], ["Ga", 0.6432, 0.8177, 0.4589], ["O", 0.1537, 0.6493, 0.1548], ["O", 0.0362, 0.3384, 0.8672], ["Ga", 0.8363, 0.166, 0.2206], ["O", 0.4658, 0.5858, 0.4485], ["Ga", 0.7294, 0.1648, 0.9585], ["O", 0.5338, 0.3772, 0.3155], ["O", 0.7396, 0.0088, 0.9787], ["Ta", 0.2011, 0.8274, 0.1528], ["O", 0.8971, 0.7162, 0.7959], ["Ta", 0.3165, 0.8802, 0.6077], ["O", 0.5601, 0.3816, 0.5621], ["Ta", 0.2072, 0.3914, 0.8688], ["O", 0.2328, 0.6454, 0.3935], ["O", 0.5696, 0.7996, 0.0593], ["O", 0.6642, 0.9694, 0.5132], ["Ta", 0.8435, 0.6066, 0.4065], ["Ga", 0.5075, 0.8014, 0.2102], ["O", 0.2663, 0.4572, 0.5608], ["O", 0.4384, 0.2683, 0.1284], ["Ga", 0.0857, 0.7158, 0.9549], ["Ga", 0.6058, 0.0008, 0.6685], ["O", 0.123, 0.6898, 0.8036], ["Ta", 0.7712, 0.4205, 0.1483], ["O", 0.0819, 0.1966, 0.0635], ["O", 0.5881, 0.2208, 0.9292], ["O", 0.5614, 0.885, 0.3341], ["Ga", 0.0106, 0.3583, 0.34], ["Ga", 0.9827, 0.3721, 0.5712], ["O", 0.9754, 0.2281, 0.2638], ["O", 0.6088, 0.7283, 0.5829], ["O", 0.3273, 0.3217, 0.948], ["O", 0.4902, 0.3759, 0.8122], ["O", 0.4792, 0.1296, 0.3153], ["Ta", 0.8191, 0.6364, 0.9222], ["O", 0.8135, 0.8118, 0.9937], ["Ta", 0.4932, 0.3391, 0.9928], ["O", 0.1543, 0.4796, 0.9948], ["Ga", 0.6626, 0.8652, 0.9412], ["O", 0.5561, 0.568, 0.7109], ["Ga", 0.6597, 0.3544, 0.4138], ["Ta", 0.914, 0.0935, 0.7273], ["O", 0.861, 0.2109, 0.8734], ["O", 0.2358, 0.7692, 0.9851], ["O", 0.9968, 0.026, 0.609], ["O", 0.756, 0.7395, 0.3858], ["Ta", 0.9128, 0.945, 0.0084], ["Ga", 0.4404, 0.5394, 0.8192], ["O", 0.1195, 0.8334, 0.2874], ["O", 0.0986, 0.3124, 0.4766], ["O", 0.2643, 0.8925, 0.7566], ["O", 0.7278, 0.0638, 0.2696], ["Ga", 0.4772, 0.5256, 0.3018], ["O", 0.9382, 0.2526, 0.6656], ["O", 0.6622, 0.1985, 0.4551], ["O", 0.9107, 0.427, 0.4434], ["O", 0.0085, 0.4782, 0.6848], ["O", 0.6975, 0.5076, 0.4533], ["O", 0.9602, 0.0066, 0.8645], ["O", 0.8685, 0.6292, 0.5752], ["O", 0.285, 0.516, 0.8022], ["O", 0.8173, 0.5327, 0.2561], ["Ga", 0.9664, 0.2734, 0.9982], ["O", 0.3376, 0.4551, 0.2642], ["O", 0.7386, 0.3397, 0.7242], ["Ga", 0.1124, 0.7519, 0.4217], ["Ta", 0.9914, 0.6443, 0.6798], ["Ga", 0.2128, 0.5528, 0.2673], ["O", 0.965, 0.6306, 0.0118], ["O", 0.1976, 0.8966, 0.4941], ["O", 0.3516, 0.8154, 0.2019], ["O", 0.4838, 0.5194, 0.9773], ["O", 0.7593, 0.3183, 0.2806], ["O", 0.5305, 0.6376, 0.2048], ["Ga", 0.5855, 0.5595, 0.5551], ["Ta", 0.243, 0.2921, 0.5613], ["Ga", 0.8898, 0.3596, 0.7892], ["Ta", 0.5874, 0.3058, 0.7008], ["O", 0.6051, 0.8881, 0.788], ["O", 0.9285, 0.0407, 0.1374], ["O", 0.2392, 0.2158, 0.2568], ["O", 0.5571, 0.1504, 0.6868], ["O", 0.0844, 0.7206, 0.5776], ["O", 0.6614, 0.6948, 0.8815], ["O", 0.9243, 0.4128, 0.0791], ["O", 0.9887, 0.6591, 0.3731], ["O", 0.3661, 0.2793, 0.4526], ["Ga", 0.5788, 0.6324, 0.0433], ["Ga", 0.5694, 0.7321, 0.7434], ["Ga", 0.2768, 0.7509, 0.8316], ["Ta", 0.6158, 0.066, 0.3808], ["O", 0.7686, 0.0483, 0.7072], ["O", 0.7312, 0.5764, 0.0574], ["O", 0.8044, 0.2403, 0.0806], ["O", 0.4589, 0.9494, 0.5997], ["O", 0.8356, 0.4939, 0.858], ["O", 0.4278, 0.7064, 0.8272], ["Ga", 0.1132, 0.0354, 0.4988], ["Ga", 0.0484, 0.5213, 0.1014], ["O", 0.2238, 0.1265, 0.5606], ["O", 0.6232, 0.3901, 0.0867], ["Ga", 0.3197, 0.5926, 0.515], ["O", 0.3414, 0.7233, 0.6023], ["Ta", 0.3932, 0.2708, 0.2895], ["Ta", 0.116, 0.1204, 0.2059], ["O", 0.1934, 0.9939, 0.1387], ["O", 0.2242, 0.2987, 0.7222], ["O", 0.0762, 0.0572, 0.3506], ["O", 0.0879, 0.4553, 0.2464]]}, "structure_after_r2scan": {"lattice_angstrom": [[11.67, -0.205, -0.06], [-0.205, 11.382, -0.067], [-0.06, -0.067, 11.716]], "sites_fractional": [["O", 0.0401, 0.8568, 0.0378], ["Ga", 0.6421, 0.8158, 0.4592], ["O", 0.1656, 0.649, 0.15], ["O", 0.0313, 0.3324, 0.8671], ["Ga", 0.8297, 0.165, 0.2216], ["O", 0.468, 0.5892, 0.4484], ["Ga", 0.7231, 0.1615, 0.9577], ["O", 0.5329, 0.3758, 0.3167], ["O", 0.7398, 0.0046, 0.9763], ["Ta", 0.2081, 0.8314, 0.1482], ["O", 0.9103, 0.7167, 0.7999], ["Ta", 0.3175, 0.895, 0.6076], ["O", 0.5527, 0.3801, 0.5575], ["Ta", 0.2059, 0.3789, 0.8753], ["O", 0.2379, 0.6445, 0.3919], ["O", 0.5755, 0.7922, 0.0558], ["O", 0.6622, 0.9705, 0.5116], ["Ta", 0.8438, 0.6119, 0.4082], ["Ga", 0.5121, 0.8021, 0.2038], ["O", 0.274, 0.4617, 0.569], ["O", 0.4301, 0.2682, 0.1318], ["Ga", 0.0805, 0.7335, 0.9401], ["Ga", 0.6093, 0.0019, 0.6666], ["O", 0.1293, 0.6933, 0.7974], ["Ta", 0.772, 0.4216, 0.1481], ["O", 0.0681, 0.1936, 0.0668], ["O", 0.5778, 0.2044, 0.9462], ["O", 0.5597, 0.8806, 0.3348], ["Ga", 0.0104, 0.3634, 0.3406], ["Ga", 0.975, 0.3679, 0.5692], ["O", 0.9697, 0.2273, 0.2704], ["O", 0.6132, 0.7266, 0.5842], ["O", 0.3282, 0.3036, 0.9405], ["O", 0.5, 0.3707, 0.818], ["O", 0.4705, 0.1274, 0.319], ["Ta", 0.8226, 0.638, 0.9211], ["O", 0.8163, 0.8098, 0.9958], ["Ta", 0.4899, 0.3294, 0.9962], ["O", 0.1584, 0.456, 0.0077], ["Ga", 0.6633, 0.8599, 0.9351], ["O", 0.5486, 0.5619, 0.7081], ["Ga", 0.661, 0.3535, 0.4094], ["Ta", 0.9144, 0.0902, 0.7296], ["O", 0.847, 0.2137, 0.8685], ["O", 0.2332, 0.7788, 0.9793], ["O", 0.9995, 0.0238, 0.6147], ["O", 0.7553, 0.7421, 0.3879], ["Ta", 0.9113, 0.9483, 0.012], ["Ga", 0.4404, 0.5327, 0.8236], ["O", 0.1386, 0.8308, 0.2861], ["O", 0.0951, 0.3137, 0.4797], ["O", 0.2782, 0.8973, 0.7581], ["O", 0.7138, 0.0656, 0.2673], ["Ga", 0.4781, 0.5249, 0.305], ["O", 0.9312, 0.2483, 0.663], ["O", 0.6603, 0.1991, 0.4557], ["O", 0.9132, 0.4326, 0.4429], ["O", 0.9977, 0.4746, 0.6869], ["O", 0.6997, 0.5076, 0.4568], ["O", 0.9598, 0.014, 0.8706], ["O", 0.8728, 0.6389, 0.5749], ["O", 0.2841, 0.5084, 0.8149], ["O", 0.813, 0.5369, 0.258], ["Ga", 0.9593, 0.2756, 0.9987], ["O", 0.3382, 0.4536, 0.2648], ["O", 0.7436, 0.3584, 0.7081], ["Ga", 0.1207, 0.7517, 0.4212], ["Ta", 0.9969, 0.6425, 0.6778], ["Ga", 0.2184, 0.5529, 0.2637], ["O", 0.9748, 0.6312, 0.0045], ["O", 0.1888, 0.8941, 0.501], ["O", 0.3606, 0.8266, 0.1873], ["O", 0.4833, 0.515, 0.9807], ["O", 0.7577, 0.3176, 0.2784], ["O", 0.5322, 0.6367, 0.207], ["Ga", 0.5843, 0.556, 0.5542], ["Ta", 0.238, 0.2952, 0.5631], ["Ga", 0.8884, 0.3603, 0.7864], ["Ta", 0.5924, 0.316, 0.6966], ["O", 0.5979, 0.8894, 0.7856], ["O", 0.9194, 0.0358, 0.1479], ["O", 0.2304, 0.2209, 0.2576], ["O", 0.576, 0.1558, 0.6958], ["O", 0.1, 0.6954, 0.573], ["O", 0.6713, 0.6966, 0.8694], ["O", 0.9237, 0.4168, 0.0815], ["O", 0.9864, 0.6724, 0.3734], ["O", 0.3567, 0.2827, 0.451], ["Ga", 0.5826, 0.6234, 0.0522], ["Ga", 0.5689, 0.7291, 0.7404], ["Ga", 0.2837, 0.7535, 0.8319], ["Ta", 0.6073, 0.064, 0.3806], ["O", 0.7725, 0.0335, 0.7048], ["O", 0.7352, 0.5794, 0.0563], ["O", 0.8033, 0.2376, 0.0798], ["O", 0.4587, 0.9699, 0.5927], ["O", 0.8348, 0.49, 0.8641], ["O", 0.4292, 0.7019, 0.8255], ["Ga", 0.1085, 0.0348, 0.4996], ["Ga", 0.0544, 0.5256, 0.0974], ["O", 0.2273, 0.1232, 0.5607], ["O", 0.6235, 0.3889, 0.0873], ["Ga", 0.3233, 0.5999, 0.5152], ["O", 0.3508, 0.7386, 0.5951], ["Ta", 0.3879, 0.2693, 0.2921], ["Ta", 0.107, 0.1207, 0.2085], ["O", 0.1899, 0.0, 0.1402], ["O", 0.2103, 0.2968, 0.7211], ["O", 0.0726, 0.053, 0.3522], ["O", 0.0856, 0.4619, 0.2473]]}, "run_times": ["r²SCAN and HSE06 on the channel's crystal in our DFT code (8 atoms): 8 s on 16 vCPUs (Intel Xeon).", "melt, quench and vibrations of the glass with PET-MAD, 6 runs (110 atoms): 1,133 to 1,298 s each on 4 vCPUs (Intel Xeon).", "r²SCAN relaxation of the glass in our DFT code, 6 runs (110 atoms): 248 to 396 s each on 16 vCPUs (AMD EPYC, Intel Xeon).", "levels of the glass in our DFT code, once with HSE06 and twice with dielectric-dependent PBE0, 6 runs (110 atoms): 344 to 570 s each on 16 vCPUs (AMD EPYC).", "melt and quench of the insulator on the channel with PET-MAD, 10 runs (284 atoms): 977 to 1,609 s each on 16 vCPUs (AMD EPYC, Intel Xeon).", "r²SCAN relaxation of the stack in our DFT code, 10 runs (380 atoms): 268 to 787 s each on 16 vCPUs (Intel Xeon)."]}